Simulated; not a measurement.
{"formula": "Zn2WO4", "space_group": "C2/c", "property": "effective masses", "method": {"name": "r²SCAN+U without spin–orbit coupling or phonons, as the bare bands' conductivity masses, averaged over each edge's carriers at 300 K", "program": "The DFT code and BoltzTraP2 26.3.1", "known_error": "We have no test on the edges of a gap that may lie between d levels, whose masses depend strongly on the functional and the U."}, "notes": ["A carrier's mass is the harmonic mean over directions.", "The distance to the next band is the least at one k-point, among the states within 0.1 eV of the edge.", "Spin–orbit coupling on its heavy atoms can change the masses markedly.", "Coordinates of k are in the reciprocal axes of the conventional cell.", "The remaining notes are on the crystal's structure and ground state.", "In our tests on oxides, the gap in r²SCAN with a U missed measured ones by 0.5 eV on average, and was about as often too wide as too narrow."], "caution": "The crystal's structure or ground state is in some doubt; see the notes after the results.", "values": {"electron_mass_mₑ": 0.95, "electron_masses_by_direction_mₑ": {"at 4° from c": 0.51, "along b": 1.6, "at 4° from the normal to the bc plane": 1.9}, "electron_density_of_states_mass_mₑ": 1.8, "effective_density_of_conduction_states_at_300_K_per_cm3": 5.8e+19, "conduction_bottom_at": "near k = (0.52, 0.03, −0.35)", "distance_to_the_next_conduction_band_eV": 0.1, "hole_mass_mₑ": 0.59, "hole_masses_by_direction_mₑ": {"at 29° from c": 0.36, "at 29° from the normal to the bc plane": 0.74, "along b": 1.1}, "hole_density_of_states_mass_mₑ": 0.99, "effective_density_of_valence_states_at_300_K_per_cm3": 2.5e+19, "valence_top_at": "near k = (0.42, 0.01, −0.31)", "distance_to_the_next_valence_band_eV": 1.31}, "structure": {"cell": {"a": 7.931, "b": 10.894, "c": 4.792, "beta": 115.25}, "sites": [["Zn", "8f", 0.1431, 0.1196, 0.4663], ["W", "4e", 0, 0.6028, 0.25], ["O", "8f", 0.1516, 0.4501, 0.1587], ["O", "8f", 0.1516, 0.2948, 0.6767]], "relaxed_in": "r²SCAN+U (U = 3 eV on W)", "starting_structure": "a calculated one from the Open Quantum Materials Database"}, "ground_state": {"method": "r²SCAN+U", "program": "dft", "energy_above_hull_meV_per_atom": 133, "magnetic_order": "none"}, "notes_on_the_results": {"notes": ["The remaining notes are on the crystal's structure and ground state.", "The lowest calculated mixture of competing phases rests on the fitted energy of W, with which that metal's compounds are usually off by 0.1 eV for each of its atoms, and seldom by over 0.3. Alloys and other metal-rich compounds of W are left out in r²SCAN+U, and one of them might lower the mixture."]}, "run_times": {"this_property": ["r²SCAN+U single point with band energies, 5 runs (14 atoms, 200 k-points): from 7 s (bands at 97 k-points) to 27 s (bands at 252 k-points) on 16 vCPUs, summing to 96 s.", "r²SCAN+U single point with band energies (14 atoms, 200 k-points, bands at 2 k-points): 21 s on 4 vCPUs (Intel Xeon).", "BoltzTraP2, band interpolation and Boltzmann transport (14 atoms, 3 bands, 591 irreducible k-points): 8 s on 4 vCPUs (AMD EPYC).", "Together these used 28 vCPU-minutes."]}}